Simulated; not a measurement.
{"formula": "Al2SbAs", "space_group": "I-42d", "property": "band gap under pressure", "method": {"name": "r²SCAN+rVV10, from cells of slightly less and more volume with the shape and atoms relaxed, at 0 K", "program": "dft", "known_error": "In our tests of r²SCAN on nine mostly stiff crystals without moments, the gap's dE/d ln V was on average 1.0 eV from the measured one and its dE/dP 7 meV per GPa, though a soft crystal's error per GPa can be many times that."}, "notes": ["The slopes leave out spin–orbit coupling, which can change them.", "The remaining notes are on the crystal's structure and ground state.", "The gap in r²SCAN+rVV10 is typically 20 to 30% too narrow, by our tests.", "With spin–orbit coupling a gap in r²SCAN+rVV10 is usually too narrow, so it needn't be nearer the real one than the gap without."], "structure": {"cell": {"a": 5.914, "c": 11.784}, "sites": [["Al", "8d", 0.2763, 0.25, 0.125], ["Sb", "4a", 0, 0, 0], ["As", "4b", 0, 0, 0.5]], "relaxed_in": "r²SCAN+rVV10", "starting_structure": "a calculated one from the Alexandria database"}, "values": {"gap_slope_with_pressure_meV_per_GPa": -21.6, "gap_slope_with_log_volume_eV": 1.44, "least_direct_gap_slope_with_log_volume_eV": 1.44, "hydrostatic_bulk_modulus_GPa": 66.5}, "ground_state": {"method": "r²SCAN+rVV10", "program": "dft", "energy_above_hull_meV_per_atom": 18, "band_gap_eV": 1.52, "band_gap_with_spin_orbit_eV": 1.38, "magnetic_order": "none"}, "notes_on_the_results": {"notes": ["With 2% less and more volume (steps of 0.02 in ln V), and the shape and atoms relaxed, the pressure changes by +1.39 and −1.27 GPa, which is a bulk modulus of 66.5 GPa. Each 1% of volume changes a by 0.34% and c by 0.33%.", "The r²SCAN+rVV10 gap changes by −29 meV when squeezed and by +28 meV when stretched, so dE/d ln V is 1.44 eV and dE/dP is −21.6 meV per GPa.", "The gap stays direct, so the least direct gap has nearly the same slope."]}, "run_times": {"this_property": ["r²SCAN+rVV10 relaxation in a fixed cell, 5 runs (8 atoms, 200 k-points): from 4 s (1 step) to 8 s (2 steps) on 16 vCPUs (AMD EPYC), summing to 32 s.", "r²SCAN+rVV10 single point with band energies, 3 runs (8 atoms, 75 k-points, bands at 37 k-points): 14 to 17 s each on 4 vCPUs (AMD EPYC), summing to 47 s.", "Together these used 12 vCPU-minutes."]}}